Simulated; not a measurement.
{"material": "Ru(0001) on Sn-ended CaSnO₃(010) (orthorhombic perovskite structure)", "family": "metal films on oxides and halides", "design": {"metal": "Ru(0001)", "substrate": "CaSnO3(010):Sn"}, "interface": "Ru(0001) on Sn-ended CaSnO₃(010) (orthorhombic perovskite structure)", "metal_structure": "hcp", "model": "A clean film on a clean face, at 0 K. It is strained to a common cell with at least six of its atoms to a layer, and never to a smaller one or a multiple of that, even where the two lattices match, so it usually meets the face at many different sites. The work of adhesion is the work to part them, or twice the metal's surface energy if that is less. The contact angle follows from it by the Young–Dupré equation.", "method": "r²SCAN+rVV10 with PAW at 450 eV, in the DFT code. The learned potential PET-MAD searched for the face's reconstruction and the film's placing, and DFT relaxed the lowest that it found, with the ceramic's lower half held and the film's outer layers rigid. There is no dipole correction. Each material's crystal and surface energy, and an insulator's band edges, were calculated once beforehand, and aren't among this design's timed runs.", "check_against_measurements": {"summary": "The work of adhesion was compared with published wetting, mostly read at second hand (Harding 1970, Ogino 1973, Li 1992, Gladkikh 2015, and others). Nearly all is of liquid drops, whose works were divided by 0.78, the median ratio of the liquids' measured tensions to the calculated surface energies. On 46 pairs, changes were 0.73 J/m² off, against 0.84 for predicting none, but changes of substrate alone were no better than predicting none, and Fe, Co and Ni on silica came out about 1 J/m² too low. So the least change is supported only for a change of metal. A single contact angle, fitted to all pairs, does better, at 0.60. Pairs that reacted in the laboratory were left out, though some are allowed here, such as Ti on MgO. The angle was not scored, and the height and the barrier are unchecked. Three pairs that were found later, on Y₂O₃ and BaTiO₃, were missed by 0.4 to 0.6 J/m², and leave those figures nearly as they are. Only 16 of the listed crystals were compared, so the rest are unchecked, as are films of Sb, Bi and compounds.", "properties": {"work of adhesion": {"bar": "missed, with an error in a change of 0.73 J/m² where at most 0.45 was allowed, and 73% of signs right where 80% were needed", "least_change_taken_as_resolved": "0.8 J/m²"}}, "failed": {"a work of adhesion's change between two substrates": "an error in a change of 0.68 J/m², against a bar of 0.45 and 0.60 for predicting no change"}}, "warnings": ["This face's ending names its highest atoms, or an ionic crystal's highest cation, which needn't make up its whole outer plane."], "work_of_adhesion_J_per_m2": 2.37, "work_to_part_J_per_m2": 2.37, "work_to_part_before_sides_relax_J_per_m2": 3.37, "work_to_part_by_PET_MAD_J_per_m2": 1.77, "given_back_as_sides_relax_J_per_m2": {"film": 0.13, "ceramic": 0.87}, "contact_angle_degrees": 106, "metal_surface_energy_J_per_m2": 3.24, "ceramic_surface_energy_mean_of_both_faces_J_per_m2": 1.57, "first_layer_above_highest_ceramic_atom_angstrom": 1.76, "first_layer_to_nearest_ceramic_atom": {"Ru–Ca": {"least_angstrom": 4.45, "mean_angstrom": 4.77, "film_atoms": 10, "film_atoms_near_the_least": 5, "near_means_within_angstrom": 0.35}, "Ru–O": {"least_angstrom": 2.09, "mean_angstrom": 2.62, "film_atoms": 10, "film_atoms_near_the_least": 5, "near_means_within_angstrom": 0.35}, "Ru–Sn": {"least_angstrom": 2.64, "mean_angstrom": 2.99, "film_atoms": 10, "film_atoms_near_the_least": 5, "near_means_within_angstrom": 0.35}}, "in_the_top_angstrom_of_a_cell_of_the_bare_face": "4 O and 2 Sn", "area_angstrom2": 62.3, "film_principal_strains": [0.061, -0.0662], "angle_as_laid_between_film_shortest_in_plane_bond_and_face_shortest_repeat_degrees": 0.0, "k_mesh": [5, 2, 1], "electron_barrier_with_HSE06_edges_eV": 1.48, "ceramic_HSE06_gap_on_its_mesh_eV": 4.28, "barrier_range_over_the_middle_atoms_eV": 0.24, "barrier_definition": "The bulk's HSE06 conduction edge, lined up on the electrostatic potential at the slab's middle atoms, less the slab's r²SCAN+rVV10 Fermi level. The range is the span of those atoms' line-ups. That span is between single sites of a thin, relaxed slab, and isn't the mean's error. In 173 test designs the innermost atoms alone moved the mean by at most about 0.25 eV.", "bulk_HSE06_and_r2SCAN_edges_seconds_on_16_CPUs": 194, "crystals": ["CaSnO₃ is indexed in Pnma, with a = 5.670 Å, b = 7.870 Å, c = 5.498 Å, as DFT relaxed it. It started from the Crystallography Open Database's entry 9015404, which PET-MAD relaxed first."], "structure_relaxed_by_PET_MAD": {"cell_angstrom": [[5.498, 0.0, 0.0], [0.0, 11.341, 0.0], [0.0, 0.0, 33.68]], "elements": ["Ca", "Ca", "Ca", "Ca", "O", "O", "O", "O", "O", "O", "O", "O", "Sn", "Sn", "Sn", "Sn", "O", "O", "O", "O", "Ca", "Ca", "Ca", "Ca", "O", "O", "O", "O", "O", "O", "O", "O", "Sn", "Sn", "Sn", "Sn", "O", "O", "O", "O", "Ca", "Ca", "Ca", "Ca", "O", "O", "O", "O", "O", "O", "O", "O", "Sn", "Sn", "Sn", "Sn", "O", "O", "O", "O", "Ca", "Ca", "Ca", "Ca", "O", "O", "O", "O", "O", "O", "O", "O", "Sn", "Sn", "Sn", "Sn", "O", "O", "O", "O", "Ru", "Ru", "Ru", "Ru", "Ru", "Ru", "Ru", "Ru", "Ru", "Ru", "Ru", "Ru", "Ru", "Ru", "Ru", "Ru", "Ru", "Ru", "Ru", "Ru", "Ru", "Ru", "Ru", "Ru", "Ru", "Ru", "Ru", "Ru", "Ru", "Ru", "Ru", "Ru", "Ru", "Ru", "Ru", "Ru", "Ru", "Ru", "Ru", "Ru"], "positions_angstrom": [[2.871, 0.36, 5.681], [2.871, 6.03, 5.681], [5.37, 3.195, 5.681], [5.37, 8.865, 5.681], [3.223, 2.606, 5.5], [3.223, 8.276, 5.5], [5.018, 5.441, 5.5], [5.018, 11.111, 5.5], [1.713, 4.588, 7.066], [1.713, 10.258, 7.066], [1.03, 1.754, 7.066], [1.03, 7.424, 7.066], [2.73, 2.85, 7.451], [2.73, 8.521, 7.451], [0.014, 0.015, 7.451], [0.014, 5.686, 7.451], [3.796, 1.109, 7.883], [3.796, 6.779, 7.883], [4.446, 3.944, 7.883], [4.446, 9.614, 7.883], [2.822, 5.36, 9.44], [2.822, 11.03, 9.44], [5.422, 2.525, 9.439], [5.422, 8.195, 9.439], [2.181, 3.057, 9.436], [2.181, 8.728, 9.436], [0.565, 0.222, 9.436], [0.565, 5.892, 9.436], [4.416, 3.97, 10.986], [4.416, 9.64, 10.986], [3.829, 1.135, 10.986], [3.829, 6.805, 10.986], [0.001, 11.34, 11.4], [0.001, 5.67, 11.4], [2.747, 2.834, 11.4], [2.747, 8.505, 11.4], [1.084, 1.697, 11.836], [1.084, 7.367, 11.836], [1.665, 4.532, 11.836], [1.665, 10.203, 11.836], [2.685, 0.302, 13.376], [2.685, 5.964, 13.367], [0.064, 3.14, 13.368], [0.056, 8.798, 13.374], [3.301, 2.639, 13.381], [3.289, 8.29, 13.391], [4.949, 5.474, 13.39], [4.95, 11.12, 13.383], [1.674, 4.566, 14.964], [1.689, 10.221, 14.999], [1.075, 1.709, 14.94], [1.053, 7.401, 15.003], [2.738, 2.844, 15.356], [2.747, 8.496, 15.374], [5.501, 0.006, 15.359], [5.494, 5.67, 15.376], [3.83, 1.138, 15.719], [3.822, 6.803, 15.77], [4.415, 3.975, 15.753], [4.418, 9.636, 15.737], [2.796, 5.365, 17.306], [2.807, 11.032, 17.212], [5.409, 2.543, 17.286], [5.444, 8.202, 17.266], [2.139, 3.064, 17.333], [2.168, 8.712, 17.434], [0.593, 0.239, 17.373], [0.576, 5.907, 17.412], [4.307, 4.029, 18.686], [4.385, 9.76, 18.611], [3.805, 1.199, 18.621], [3.911, 6.866, 18.708], [-0.125, 11.401, 19.289], [-0.104, 5.584, 19.33], [2.753, 2.793, 19.282], [2.934, 8.508, 19.33], [0.863, 1.932, 19.662], [0.997, 7.654, 19.969], [1.752, 4.654, 19.662], [1.721, 10.348, 19.922], [8.923, 2.173, 21.818], [6.174, 2.132, 21.729], [4.559, 4.435, 21.786], [7.302, 4.475, 21.721], [5.849, 6.74, 21.821], [3.822, 8.987, 21.814], [8.572, 6.638, 21.89], [6.399, 9.14, 21.452], [4.998, 11.237, 21.894], [7.827, 11.179, 21.805], [4.83, 1.44, 23.914], [7.554, 1.424, 23.862], [5.953, 3.677, 23.832], [8.648, 3.707, 23.87], [7.119, 5.907, 23.889], [5.29, 8.278, 23.895], [4.429, 5.902, 23.865], [8.027, 8.255, 23.906], [6.496, 10.461, 23.884], [3.675, 10.506, 23.95], [8.896, 2.172, 26.052], [6.147, 2.172, 26.052], [4.498, 4.44, 26.052], [7.246, 4.44, 26.052], [5.597, 6.708, 26.052], [3.948, 8.976, 26.052], [8.346, 6.708, 26.052], [6.696, 8.976, 26.052], [5.047, 11.244, 26.052], [7.796, 11.244, 26.052], [4.864, 1.416, 28.18], [7.613, 1.416, 28.18], [5.964, 3.684, 28.18], [8.712, 3.684, 28.18], [7.063, 5.952, 28.18], [5.414, 8.22, 28.18], [4.314, 5.952, 28.18], [8.162, 8.22, 28.18], [6.513, 10.488, 28.18], [3.764, 10.488, 28.18]]}, "structure_relaxed_by_DFT": {"cell_angstrom": [[5.498, 0.0, 0.0], [0.0, 11.341, 0.0], [0.0, 0.0, 33.68]], "elements": ["Ca", "Ca", "Ca", "Ca", "O", "O", "O", "O", "O", "O", "O", "O", "Sn", "Sn", "Sn", "Sn", "O", "O", "O", "O", "Ca", "Ca", "Ca", "Ca", "O", "O", "O", "O", "O", "O", "O", "O", "Sn", "Sn", "Sn", "Sn", "O", "O", "O", "O", "Ca", "Ca", "Ca", "Ca", "O", "O", "O", "O", "O", "O", "O", "O", "Sn", "Sn", "Sn", "Sn", "O", "O", "O", "O", "Ca", "Ca", "Ca", "Ca", "O", "O", "O", "O", "O", "O", "O", "O", "Sn", "Sn", "Sn", "Sn", "O", "O", "O", "O", "Ru", "Ru", "Ru", "Ru", "Ru", "Ru", "Ru", "Ru", "Ru", "Ru", "Ru", "Ru", "Ru", "Ru", "Ru", "Ru", "Ru", "Ru", "Ru", "Ru", "Ru", "Ru", "Ru", "Ru", "Ru", "Ru", "Ru", "Ru", "Ru", "Ru", "Ru", "Ru", "Ru", "Ru", "Ru", "Ru", "Ru", "Ru", "Ru", "Ru"], "positions_angstrom": [[2.871, 0.36, 5.681], [2.871, 6.03, 5.681], [5.37, 3.195, 5.681], [5.37, 8.865, 5.681], [3.223, 2.606, 5.5], [3.223, 8.276, 5.5], [5.018, 5.441, 5.5], [5.018, 11.111, 5.5], [1.713, 4.588, 7.066], [1.713, 10.258, 7.066], [1.03, 1.754, 7.066], [1.03, 7.424, 7.066], [2.73, 2.85, 7.451], [2.73, 8.521, 7.451], [0.014, 0.015, 7.451], [0.014, 5.686, 7.451], [3.796, 1.109, 7.883], [3.796, 6.779, 7.883], [4.446, 3.944, 7.883], [4.446, 9.614, 7.883], [2.822, 5.36, 9.44], [2.822, 11.03, 9.44], [5.422, 2.525, 9.439], [5.422, 8.195, 9.439], [2.181, 3.057, 9.436], [2.181, 8.728, 9.436], [0.565, 0.222, 9.436], [0.565, 5.892, 9.436], [4.416, 3.97, 10.986], [4.416, 9.64, 10.986], [3.829, 1.135, 10.986], [3.829, 6.805, 10.986], [0.001, 11.34, 11.4], [0.001, 5.67, 11.4], [2.747, 2.834, 11.4], [2.747, 8.505, 11.4], [1.084, 1.697, 11.836], [1.084, 7.367, 11.836], [1.665, 4.532, 11.836], [1.665, 10.203, 11.836], [2.689, 0.314, 13.369], [2.687, 5.973, 13.352], [0.071, 3.145, 13.359], [0.062, 8.815, 13.365], [3.311, 2.641, 13.371], [3.3, 8.284, 13.377], [4.944, 5.467, 13.379], [4.95, 11.126, 13.37], [1.679, 4.564, 14.925], [1.688, 10.218, 14.966], [1.087, 1.714, 14.913], [1.065, 7.4, 14.966], [2.747, 2.853, 15.341], [2.753, 8.499, 15.35], [5.509, 0.018, 15.34], [5.508, 5.672, 15.35], [3.832, 1.142, 15.686], [3.839, 6.81, 15.752], [4.423, 3.985, 15.75], [4.423, 9.642, 15.694], [2.831, 5.372, 17.297], [2.818, 11.037, 17.18], [5.422, 2.553, 17.284], [5.451, 8.21, 17.206], [2.151, 3.094, 17.304], [2.171, 8.713, 17.388], [0.612, 0.255, 17.326], [0.609, 5.92, 17.357], [4.333, 4.048, 18.708], [4.404, 9.764, 18.536], [3.822, 1.214, 18.555], [3.946, 6.884, 18.68], [-0.122, 11.403, 19.252], [-0.052, 5.616, 19.28], [2.767, 2.788, 19.261], [2.963, 8.541, 19.286], [0.883, 1.926, 19.627], [1.039, 7.574, 19.994], [1.768, 4.666, 19.643], [1.723, 10.307, 19.882], [8.893, 2.15, 21.818], [6.172, 2.109, 21.704], [4.494, 4.446, 21.756], [7.267, 4.44, 21.719], [5.836, 6.711, 21.804], [3.85, 8.967, 21.803], [8.507, 6.634, 21.826], [6.394, 9.115, 21.462], [4.992, 11.232, 21.856], [7.816, 11.143, 21.797], [4.796, 1.418, 23.877], [7.542, 1.41, 23.835], [5.911, 3.671, 23.807], [8.645, 3.683, 23.836], [7.102, 5.891, 23.863], [5.301, 8.243, 23.873], [4.372, 5.9, 23.823], [8.044, 8.227, 23.855], [6.451, 10.456, 23.86], [3.712, 10.46, 23.9], [8.879, 2.152, 25.978], [6.13, 2.152, 25.978], [4.481, 4.42, 25.978], [7.23, 4.42, 25.978], [5.581, 6.688, 25.978], [3.932, 8.956, 25.978], [8.33, 6.688, 25.978], [6.68, 8.956, 25.978], [5.031, 11.224, 25.978], [7.78, 11.224, 25.978], [4.848, 1.396, 28.106], [7.596, 1.396, 28.106], [5.947, 3.664, 28.106], [8.696, 3.664, 28.106], [7.047, 5.932, 28.106], [5.398, 8.2, 28.106], [4.298, 5.932, 28.106], [8.146, 8.2, 28.106], [6.497, 10.468, 28.106], [3.748, 10.468, 28.106]]}, "notes_on_the_results": {"warnings": ["The ceramic's top, from which the height is taken, is at its highest O, and 0.32 Å above the bare face's. Of the atoms in its outer 1 Å, 2 of 8 O have risen by 0.21 to 0.32 Å and 4 of 8 O have sunk by 0.21 to 0.39 Å. The rest have kept their heights within 0.1 Å."]}, "run_times": ["search of a film's placings with PET-MAD (120 atoms): 89 s on 16 vCPUs (AMD EPYC).", "r²SCAN+rVV10 relaxation of a slab, 5 runs (40 to 120 atoms): 63 to 935 s each on 16 vCPUs (AMD EPYC, Intel Xeon).", "r²SCAN+rVV10 levels of a slab (120 atoms): 159 s on 16 vCPUs (Intel Xeon)."]}